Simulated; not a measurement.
{"formula": "VPd6Cd", "space_group": "P4/mmm", "property": "Bader charges", "method": {"name": "r²SCAN, with Bader's analysis of the density", "program": "our DFT code", "known_error": "In our tests on over 100 crystals, our DFT code's and VASP's mean charges of an element differed by 0.01 e in the median, and by about 0.3 e at most, in perchlorates, where our DFT code's match a calculation with all the electrons."}, "notes": ["Sites are numbered by element in the order of the structure's list, and are given only where an element's atoms differ by 0.05 e or more.", "A Bader charge is not an oxidation state: in a salt it's usually smaller, and in an alloy it also counts how the atoms share the space.", "Our own script averages the atoms' charges, and gives any maximum of the density on a bond between two like atoms of a non-metal or metalloid to those atoms.", "Electrons between the atoms, as in an electride, count as an atom's unless the density has a maximum there.", "The remaining notes are on the crystal's structure and ground state.", "r²SCAN can give a metal moments that are too large, or that the real one lacks, and can choose the wrong order."], "values": {"mean_charges_e": {"V": 1.32, "Pd": -0.31, "Cd": 0.51}, "charges_of_unlike_sites_e": {"Pd1": -0.34, "Pd2": -0.23, "Pd3": -0.32}, "mean_basin_volumes_Å3": {"V": 9.9, "Pd": 16.1, "Cd": 14.7}}, "structure": {"cell": {"a": 3.922, "c": 7.878}, "sites": [["V", "1a", 0, 0, 0], ["Pd", "1c", 0.5, 0.5, 0], ["Pd", "1d", 0.5, 0.5, 0.5], ["Pd", "4i", 0, 0.5, 0.2358], ["Cd", "1b", 0, 0, 0.5]], "relaxed_in": "r²SCAN", "starting_structure": "a calculated one from the Alexandria database"}, "ground_state": {"method": "r²SCAN", "program": "our DFT code", "energy_above_hull_meV_per_atom": 0, "magnetic_order": "antiferromagnetic"}, "run_times": {"this_property": ["Our DFT code, r²SCAN single point with Bader charges (16 atoms, 392 k-points, spin-polarised): 72 s on 16 vCPUs (Intel Xeon)."]}}